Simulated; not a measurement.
{"title": "Electromigration barriers: the Al adatom on Al2Ti(001)", "crystal": {"formula": "Al2Ti", "structure": "space group Cmmm", "space group": "Cmmm (65)", "r²SCAN conventional cell's edges in Å, and its angles": [3.914, 12.075, 3.991, 90.0, 90.0, 90.0]}, "face": "An ideal cut, bare and relaxed, with no search for a reconstruction or segregation. It has Al outermost. Of this plane's 2 ideal cuts it's the lowest in r²SCAN, at the exact composition. Those cuts are all between whole layers. A face with only part of its top layer wasn't among them, and can be lower.", "method": "Plane-wave PAW DFT, in a periodic slab of 75 atoms, 8.0 Å thick, with its lowest layers held, about 15 Å of vacuum and a dipole correction, at the perfect crystal's lattice at 0 K, with no spin–orbit coupling or zero-point energy. The learned potential PET-MAD proposed the starting structures, and gives none of the values. Structures and vibrations are r²SCAN's, without spin, with 0.25 eV of Gaussian smearing and k-points about 0.26 Å⁻¹ apart. Energies are single points on an interpolated mesh that is twice as fine, extrapolated from 0.15 eV of smearing to none, each with a search for lower electronic and magnetic states at 0.27 Å⁻¹. PBEsol and RPBE take those structures, scaled to their own volumes of the crystal. The smooth cutoff's middle is 360 eV in r²SCAN and 360 eV in the others. The vibrations of the saddle of hop 2 were run separately, in 1 minute on an H100, and aren't among its listed runs.", "lab_check": "This method missed its lab check. The main method differed from 11 measured barriers of a metal's own adatom, on faces of Al, Cu, Ir, Rh and W, by 22% on average (9 too high), and gave no value for 1 more. Our limit for passing is 20%. Vacancies, formation energies and compounds' faces are unchecked.", "our_tests": "In r²SCAN, on pure metals, larger slabs moved 47 defects' easiest barriers on average by 5% of their mean size (0.29 eV at most, and 8 by over 10%), their formation energies by 10% (0.22 eV, and 22), and 39 activation energies by 4% (0.28 eV, and 7). Denser k-points moved barriers and activation energies by under 1% on average, and δD's prefactor by up to twofold. Compounds' faces weren't tested so. A search can miss a lower form or route. ", "about": "As this defect travels it carries 1 Al atom with it. A migration barrier is the highest saddle of the lowest route found on which the defect advances without end, over the lowest form that has the same atoms, which needn't lie on that route. How much it carries depends on its number too, so the activation energy adds its formation energy, with atoms taken from or given to the bulk. That is an effective energy at 300 °C, with the chemical potentials that the bulk's single defects set at the exact composition. δD is its number per area in equilibrium, with its vibrations' entropy, times its diffusion coefficient and an atom's volume, on a terrace with no steps or thermal expansion. Neither δD nor the activation energy is given where it forms for under 0.15 eV in this slab, since a face with so cheap a defect wouldn't stay as it was cut. Rates are from classical harmonic transition-state theory, with the forms in equilibrium with each other, and are poor for barriers under about 0.15 eV. All methods use r²SCAN's vibrations of all the free atoms, in which any mode under 1.0 THz counts as that, but for a saddle's unstable one. Diffusion is that of a walk on the listed hops. A hop with no prefactor of its own takes that of r²SCAN's limiting one, and a form with no vibrations of its own takes the entropy of r²SCAN's lowest. The walk's count of parallel paths can be threefold off. The temperatures stand for a working chip, an accelerated test and the hottest step in making its wiring, at zero pressure. The current's force isn't calculated here. Lengths are in Å, volumes in Å³, charges in e and moments in μB. Bader charges are rough, and are left out where the program found their basins unstable.", "search": {"about": "The potential tried the extra atom's hops, alone and in exchange with a neighbour. The defect could have at most two further misplaced atoms or empty sites, within about 5 Å, and no deeper than 1.6 Å. That width left out its displaced neighbours. It sought no saddle over 7 eV. r²SCAN screened the likely hops by single points, and refined the lowest routes by climbing-image elastic bands.", "on the potential": {"forms": 2, "elastic bands": 19}, "in r²SCAN": {"single points": 10, "relaxations": 2, "elastic bands": 4}}, "effective formation energy of its lowest form, eV": {"r²SCAN": -0.05, "PBEsol": 0.1, "RPBE": -0.08, "spread": "0.18 eV, or 234% of their mean size"}, "supercell": [[9.7843, -6.0374, 0.0], [9.7843, 6.0374, 0.0], [0.0, 0.0, 23.0]], "top layers of the clean face, in r²SCAN": {"Al": {"mean Bader charge": -0.24, "mean moment": 0.06}}, "forms, with energies over each method's lowest": [{"form": 1, "energy, eV": {"r²SCAN": 0.0, "PBEsol": 0.0, "RPBE": 0.0}, "in r²SCAN": {"parts": [{"part": "Al adatom", "height over the top": 1.66, "straight beneath": "Ti, 3.7 down", "neighbours": {"Al": "1 at 2.59, 2 at 2.60, 1 at 2.64"}, "Bader charge": 0.08}], "structure": {"elements, in order": "Al20Ti10Al36Ti10", "positions": [[0.0, 0.0, 6.5], [13.698, -2.0833, 6.5], [11.7412, -3.954, 6.5], [1.9569, 0.0, 8.4957], [3.9137, 0.0, 6.5], [7.8275, 3.954, 6.5], [5.8706, 2.0833, 6.5], [5.8706, 0.0, 8.4957], [7.8275, 0.0, 6.5], [11.7412, 3.954, 6.5], [9.7843, 2.0833, 6.5], [9.7843, 0.0, 8.4957], [11.7412, 0.0, 6.5], [5.8706, -2.0833, 6.5], [13.698, 2.0833, 6.5], [13.698, 0.0, 8.4957], [15.6549, 0.0, 6.5], [9.7843, -2.0833, 6.5], [7.8275, -3.954, 6.5], [17.6118, 0.0, 8.4957], [3.9137, 1.8889, 8.4957], [11.7412, -1.8889, 8.4957], [7.8275, 1.8889, 8.4957], [15.6549, -1.8889, 8.4957], [11.7412, 1.8889, 8.4957], [9.7843, 4.1485, 8.4957], [15.6549, 1.8889, 8.4957], [3.9137, -1.8889, 8.4957], [9.7843, -4.1485, 8.4957], [7.8275, -1.8889, 8.4957], [0.0009, -0.0089, 10.4806], [13.6917, -2.0772, 10.4855], [11.7411, -3.9541, 10.4731], [1.9568, -0.0105, 12.4821], [0.0086, -0.011, 14.5068], [13.6933, -2.0447, 14.4674], [11.741, -4.0047, 14.4619], [3.9127, -0.0089, 10.4806], [7.8196, 3.9532, 10.4806], [5.8631, 2.086, 10.4742], [5.8732, -0.0075, 12.4718], [3.905, -0.011, 14.5067], [7.8122, 4.06, 14.3693], [5.8398, 1.9679, 14.3537], [7.839, -0.0053, 10.492], [11.7412, 3.9494, 10.4766], [9.7885, 2.0794, 10.4845], [9.7821, 0.0157, 12.5471], [7.7908, 0.0504, 14.5243], [11.741, 4.0566, 14.3977], [9.7309, 2.0164, 14.416], [11.7411, 0.0075, 10.5088], [5.8783, -2.084, 10.4807], [13.6939, 2.0794, 10.4845], [13.7002, 0.0156, 12.5467], [11.7411, 0.0789, 14.6481], [5.8859, -1.9775, 14.3691], [13.7512, 2.0161, 14.4156], [15.6434, -0.0054, 10.492], [9.7906, -2.0772, 10.4856], [7.8349, -3.9513, 10.4742], [17.609, -0.0076, 12.472], [15.6909, 0.0503, 14.5241], [9.7888, -2.0447, 14.4674], [7.8582, -4.0695, 14.3539], [1.9567, 4.0333, 16.1863], [3.8946, 1.8836, 12.441], [11.7411, -1.9007, 12.4859], [7.7999, 1.9135, 12.4385], [15.6176, -1.9021, 12.5059], [11.741, 1.9066, 12.524], [9.7843, 4.1316, 12.4573], [15.6825, 1.9135, 12.4386], [3.9135, -1.9058, 12.4576], [9.8033, -4.1537, 12.441], [7.8647, -1.902, 12.5058]]}}}, {"form": 2, "energy, eV": {"r²SCAN": 0.49, "PBEsol": 0.44, "RPBE": 0.44}, "in r²SCAN": {"parts": [{"part": "Al adatom", "height over the top": 1.63, "straight beneath": "Al, 3.5 down", "neighbours": {"Al": "2 at 2.59, 2 at 2.64"}, "moment": -0.11}]}}], "hops, with energies likewise": [{"hop": 1, "from form": 2, "to form": 2, "moves": ["Al goes 2.32 Å, from Al's site to off the sites", "Al goes 2.32 Å, from off the sites to Al's site"], "saddle, eV": {"r²SCAN": 0.61, "PBEsol": 0.6, "RPBE": 0.51}, "r²SCAN Vineyard prefactor from form 1, THz": 6.1}, {"hop": 2, "from form": 1, "to form": 1, "moves": ["Al goes 2.46 Å, from Al's site to off the sites", "Al goes 2.46 Å, from off the sites to Al's site"], "saddle, eV": {"r²SCAN": 0.86, "PBEsol": 0.86, "RPBE": 0.76}, "r²SCAN Vineyard prefactor from form 1, THz": 11.0}, {"hop": 3, "from form": 2, "to form": 1, "moves": ["Al goes 2.64 Å, from off the sites to Al's site", "Al goes 2.58 Å, from Al's site to off the sites"], "saddle, eV": {"r²SCAN": 1.08, "PBEsol": 1.08, "RPBE": 0.93}, "r²SCAN Vineyard prefactor from form 1, THz": 21.0}, {"hop": 4, "from form": 1, "to form": 1, "moves": ["Al goes 2.82 Å"], "saddle, eV": {"r²SCAN": 1.08, "PBEsol": 0.95, "RPBE": 0.93}, "r²SCAN Vineyard prefactor from form 1, THz": 21.0}], "directions": {"along [100]": {"the hops in one period of r²SCAN's route, each in some orientation and sense": [1], "limiting hop": {"r²SCAN": 1, "PBEsol": 1, "RPBE": 1}, "migration barrier, eV": {"r²SCAN": 0.61, "PBEsol": 0.6, "RPBE": 0.51, "spread": "0.10 eV, or 18% of their mean size"}, "form 1 isn't on this route, whose barrier from its own lowest form is, in eV": {"r²SCAN": 0.13, "PBEsol": 0.17, "RPBE": 0.07}, "rates": {"r²SCAN unstable mode, i THz": 0.7, "r²SCAN Vineyard prefactor from form 1, in the fixed cell, THz": 6.1, "log10 of the passages over one such saddle each way, per second, over the number of defects in the lowest form": {"100 °C": {"r²SCAN": 4.5, "PBEsol": 4.6, "RPBE": 5.9, "spread": 1.4}, "300 °C": {"r²SCAN": 7.4, "PBEsol": 7.5, "RPBE": 8.3, "spread": 0.9}, "400 °C": {"r²SCAN": 8.2, "PBEsol": 8.3, "RPBE": 9.0, "spread": 0.8}}}, "log10 of the defect's own diffusion coefficient at 300 °C, in cm²/s": {"r²SCAN": -7.7, "PBEsol": -7.6, "RPBE": -6.8}, "limiting saddle, in r²SCAN": {"moving atoms": [{"element": "Al", "off the straight line": 0.05, "neighbours": {"Al": "1 at 2.52, 2 at 2.57, 1 at 2.91, 1 at 2.98"}}, {"element": "Al", "off the straight line": 0.01, "neighbours": {"Al": "1 at 2.52, 2 at 2.59, 1 at 2.78, 1 at 3.13"}}], "structure": {"elements, in order": "Al20Ti10Al36Ti10", "positions": [[0.0, 0.0, 6.5], [13.698, -2.0833, 6.5], [11.7412, -3.954, 6.5], [1.9569, 0.0, 8.4957], [3.9137, 0.0, 6.5], [7.8275, 3.954, 6.5], [5.8706, 2.0833, 6.5], [5.8706, 0.0, 8.4957], [7.8275, 0.0, 6.5], [11.7412, 3.954, 6.5], [9.7843, 2.0833, 6.5], [9.7843, 0.0, 8.4957], [11.7412, 0.0, 6.5], [5.8706, -2.0833, 6.5], [13.698, 2.0833, 6.5], [13.698, 0.0, 8.4957], [15.6549, 0.0, 6.5], [9.7843, -2.0833, 6.5], [7.8275, -3.954, 6.5], [17.6118, 0.0, 8.4957], [3.9137, 1.8889, 8.4957], [11.7412, -1.8889, 8.4957], [7.8275, 1.8889, 8.4957], [15.6549, -1.8889, 8.4957], [11.7412, 1.8889, 8.4957], [9.7843, 4.1485, 8.4957], [15.6549, 1.8889, 8.4957], [3.9137, -1.8889, 8.4957], [9.7843, -4.1485, 8.4957], [7.8275, -1.8889, 8.4957], [-0.0117, 0.0, 10.4742], [13.7135, -2.0737, 10.4959], [11.7491, -3.9536, 10.4553], [1.9587, 0.0001, 12.4623], [-0.0038, 0.0, 14.5188], [13.5771, -2.1662, 14.4629], [11.6826, -4.0758, 14.3809], [3.9153, 0.0, 10.4755], [7.8114, 3.9625, 10.491], [5.8693, 2.0967, 10.481], [5.8669, 0.0, 12.4565], [3.9267, 0.0, 14.4874], [7.9544, 3.8672, 14.4223], [5.8719, 1.9865, 14.3606], [7.8242, 0.0, 10.4713], [11.7491, 3.9537, 10.4553], [9.7791, 2.0832, 10.4541], [9.7807, 0.0, 12.4584], [7.8046, 0.0, 14.4879], [11.6826, 4.0759, 14.3807], [9.8372, 1.9634, 14.3795], [11.7624, 0.0, 10.4844], [5.8693, -2.0966, 10.481], [13.7135, 2.0737, 10.4959], [13.6744, 0.0, 12.648], [11.7, 0.0001, 14.5462], [5.8718, -1.9865, 14.3607], [13.5771, 2.1661, 14.4627], [15.648, 0.0, 10.5502], [9.7791, -2.0832, 10.4542], [7.8114, -3.9625, 10.491], [17.6363, 0.0, 12.575], [16.7022, 0.0, 15.3322], [9.8372, -1.9634, 14.3797], [7.9544, -3.8671, 14.4223], [4.4317, 6.0376, 15.7328], [3.9012, 1.8967, 12.4417], [11.713, -1.9151, 12.4183], [7.8371, 1.8916, 12.4318], [15.6627, -1.8935, 12.5762], [11.713, 1.915, 12.4182], [9.8104, 4.1273, 12.4074], [15.6627, 1.8935, 12.5762], [3.9011, -1.8967, 12.4417], [9.8104, -4.1272, 12.4074], [7.8371, -1.8916, 12.4319]]}}}, "across [100]": {"the hops in one period of r²SCAN's route, each in some orientation and sense": [3, 2, 3], "limiting hop": {"r²SCAN": 3, "PBEsol": 4, "RPBE": 4}, "migration barrier, eV": {"r²SCAN": 1.08, "PBEsol": 0.95, "RPBE": 0.93, "spread": "0.14 eV, or 15% of their mean size"}, "rates": {"r²SCAN unstable mode, i THz": 2.2, "r²SCAN Vineyard prefactor from form 1, in the fixed cell, THz": 21.0, "prefactor in a method with another limiting hop or lowest form, from r²SCAN's vibrations of those, as used, THz": {"PBEsol": 21.0, "RPBE": 21.0}, "log10 of the passages over one such saddle each way, per second, over the number of defects in the lowest form": {"100 °C": {"r²SCAN": -1.2, "PBEsol": 0.6, "RPBE": 0.7, "spread": 1.9}, "300 °C": {"r²SCAN": 3.9, "PBEsol": 5.0, "RPBE": 5.1, "spread": 1.2}, "400 °C": {"r²SCAN": 5.3, "PBEsol": 6.2, "RPBE": 6.3, "spread": 1.0}}}, "log10 of the defect's own diffusion coefficient at 300 °C, in cm²/s": {"r²SCAN": -10.3, "PBEsol": -9.6, "RPBE": -9.1}, "limiting saddle, in r²SCAN": {"moving atoms": [{"element": "Al", "off the straight line": 0.1, "neighbours": {"Al": "3 at 2.54, 1 at 2.88, 1 at 2.94"}}, {"element": "Al", "off the straight line": 0.07, "neighbours": {"Al": "2 at 2.50, 1 at 2.55, 1 at 2.89", "Ti": "1 at 3.14"}}], "structure": {"elements, in order": "Al20Ti10Al36Ti10", "positions": [[0.0, 0.0, 6.5], [13.698, -2.0833, 6.5], [11.7412, -3.954, 6.5], [1.9569, 0.0, 8.4957], [3.9137, 0.0, 6.5], [7.8275, 3.954, 6.5], [5.8706, 2.0833, 6.5], [5.8706, 0.0, 8.4957], [7.8275, 0.0, 6.5], [11.7412, 3.954, 6.5], [9.7843, 2.0833, 6.5], [9.7843, 0.0, 8.4957], [11.7412, 0.0, 6.5], [5.8706, -2.0833, 6.5], [13.698, 2.0833, 6.5], [13.698, 0.0, 8.4957], [15.6549, 0.0, 6.5], [9.7843, -2.0833, 6.5], [7.8275, -3.954, 6.5], [17.6118, 0.0, 8.4957], [3.9137, 1.8889, 8.4957], [11.7412, -1.8889, 8.4957], [7.8275, 1.8889, 8.4957], [15.6549, -1.8889, 8.4957], [11.7412, 1.8889, 8.4957], [9.7843, 4.1485, 8.4957], [15.6549, 1.8889, 8.4957], [3.9137, -1.8889, 8.4957], [9.7843, -4.1485, 8.4957], [7.8275, -1.8889, 8.4957], [0.0, 0.0046, 10.4668], [13.6981, -2.0796, 10.4843], [11.7483, -3.9507, 10.4672], [1.9465, 0.0114, 12.4727], [-0.0437, 0.0582, 14.4743], [13.6981, -1.9907, 14.4221], [11.7112, -4.0549, 14.3713], [3.9137, 0.0065, 10.4848], [7.8289, 3.9557, 10.4636], [5.8634, 2.0866, 10.4672], [5.881, 0.0114, 12.4727], [3.9137, -0.0323, 14.5444], [7.9046, 3.9708, 14.3684], [5.9006, 1.9825, 14.3714], [7.8274, 0.0046, 10.4668], [11.751, 3.9481, 10.479], [9.8089, 2.0819, 10.4803], [9.7867, 0.0072, 12.4643], [7.8712, 0.0582, 14.4743], [11.5827, 4.1232, 14.4233], [9.7911, 2.0187, 14.373], [11.7623, 0.0076, 10.5142], [5.8607, -2.0893, 10.479], [13.698, 2.0821, 10.5145], [13.698, -0.031, 12.579], [11.4361, -0.138, 14.6466], [6.0292, -1.9142, 14.4233], [13.6981, 3.2609, 15.4362], [15.6337, 0.0076, 10.5142], [9.7828, -2.0817, 10.4636], [7.8028, -3.9555, 10.4803], [17.6093, 0.0073, 12.4643], [15.9599, -0.138, 14.6466], [9.7071, -2.0666, 14.3683], [7.8206, -4.0186, 14.373], [3.9137, 6.7513, 15.422], [3.9138, 1.8965, 12.4886], [11.7111, -1.9332, 12.462], [7.8319, 1.9095, 12.4107], [15.685, -1.9332, 12.462], [11.797, 1.908, 12.5588], [9.7985, 4.1468, 12.4164], [15.599, 1.908, 12.5588], [3.9137, -1.8666, 12.4332], [9.7799, -4.1279, 12.4107], [7.8132, -1.8906, 12.4163]]}}}}, "for reference, copper's adatom on (111), calculated alike": {"migration barrier, eV": {"r²SCAN": 0.05, "PBEsol": 0.05, "RPBE": 0.05}, "activation energy, with its formation, eV": {"r²SCAN": 0.94, "PBEsol": 0.99, "RPBE": 0.75}}, "doubts": ["Some of these results are doubtful; see the notes after them."], "notes_on_the_results": {"doubts": ["In r²SCAN the Al adatom on (001) forms for under 0.15 eV, so in equilibrium this face wouldn't stay as it was cut."]}, "run_times": ["r²SCAN relaxation of the crystal, and its stresses in each functional, in the DFT code (6 atoms): 134 s on 16 vCPUs (AMD EPYC).", "r²SCAN relaxation of the clean face in the DFT code (15 atoms): 10 s on 16 vCPUs (AMD EPYC).", "r²SCAN relaxation, 3 runs (75 to 76 atoms): 13 to 115 s each on 16 vCPUs (AMD EPYC, Intel Xeon).", "r²SCAN single point, with a search for lower electronic states, in the DFT code, 7 runs (75 to 76 atoms): 660 to 1,284 s each on 16 vCPUs (AMD EPYC, Intel Xeon, Intel Xeon 6975P-C).", "PBEsol single point, with a search for lower electronic states, in the DFT code, 7 runs (75 to 76 atoms): 62 to 267 s each on 16 vCPUs (AMD EPYC, Intel Xeon).", "RPBE single point, with a search for lower electronic states, in the DFT code, 7 runs (75 to 76 atoms): 97 to 212 s each on 16 vCPUs (AMD EPYC, Intel Xeon).", "r²SCAN vibrations in the DFT code (75 atoms): 971 s on 16 vCPUs (Intel Xeon).", "search for forms and paths on a learned potential (76 atoms): 354 s on 16 vCPUs (AMD EPYC).", "r²SCAN single points on proposed structures in the DFT code, 2 runs (76 atoms): 58 to 121 s each on 16 vCPUs (AMD EPYC, Intel Xeon).", "r²SCAN climbing-image elastic band in the DFT code, 4 runs (76 atoms): 180 to 429 s each on 16 vCPUs (AMD EPYC, Intel Xeon).", "r²SCAN vibrations, for some of the atoms, in the DFT code, 8 runs (76 atoms): 51 to 64 s each on one H100."]}